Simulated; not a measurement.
{"formula": "Cd4MnTe4Se", "space_group": "I-4", "property": "altermagnetism and spin splitting", "method": {"name": "r²SCAN+rVV10", "program": "dft", "known_error": "Its classing of a given order agreed with a second analysis for all 137 antiferromagnets in our tests, so it is as sure as the calculated order and structure."}, "notes": ["The values leave out spin–orbit coupling.", "The remaining notes are on the crystal's structure and ground state.", "Without a U, the gap in r²SCAN+rVV10 of a compound with moments on an open d shell can be several times too narrow.", "With spin–orbit coupling a gap in r²SCAN+rVV10 is usually too narrow, so it needn't be nearer the real one than the gap without.", "r²SCAN+rVV10 can choose the wrong magnetic order, or give one to a crystal that really has none."], "caution": "The crystal's structure or ground state is in some doubt; see the notes after the results.", "values": {"is_altermagnet": false, "largest_spin_moment_within_a_sphere_μB": 4.37}, "structure": {"cell": {"a": 10.093, "c": 6.394}, "sites": [["Cd", "8g", 0.096, 0.3057, 0.4856], ["Mn", "2a", 0, 0, 0], ["Te", "8g", 0.0968, 0.8014, 0.758], ["Se", "2c", 0, 0.5, 0.25]], "relaxed_in": "r²SCAN+rVV10", "starting_structure": "a calculated one, made by putting other elements into a structure from the Materials Project or the Crystallography Open Database and relaxing it with the learned potential PET-OMat"}, "ground_state": {"method": "r²SCAN+rVV10", "program": "dft", "energy_above_hull_meV_per_atom": 41, "magnetic_order": "antiferromagnetic"}, "notes_on_the_results": {"notes": ["In the calculated order, spins are parallel out to 6.39 Å, and opposed in all of the Mn–Mn pairs at 7.82 Å and in none at 10.09 Å. The real crystal's pattern can be another.", "It isn't an altermagnet, since a translation takes one spin's atoms to the other's, which makes the two spins' bands the same at every k-point. None of the orders that were searched is one.", "The remaining notes are on the crystal's structure and ground state.", "The ground state's band edges weren't searched for again with spin–orbit coupling, so its gap with that may be too wide."]}}